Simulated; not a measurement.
{"material": "amorphous As₁₇Sb₁₃Se₇₀", "nominal_atomic_percent": {"As": 17.0, "Sb": 13.0, "Se": 70.0}, "how_its_cells_were_made": "A learned potential (a NEP) cooled 6 melts of about 100 atoms (starting temperature 1200 K) at 0.7 K/ps, under 0.3 GPa, and another, PET-MAD, annealed them. VASP, in r²SCAN+rVV10 without spin, then relaxed each glass's atoms and volume at 0 K. The melts were cooled under a load, which was chosen to bring six trial glasses near their measured densities. So fast a quench leaves more disorder than a real glass has, and the composition may really crystallise or unmix.", "cell": "Number 1 of 6. One cell's values scatter about the glass's.", "atoms_in_the_cell": {"As": 17, "Sb": 13, "Se": 70}, "structure": {"method": "A learned potential's quench, last relaxed in r²SCAN+rVV10 by our DFT code.", "cubic_cell_side_angstrom": 14.518, "positions_angstrom": {"As": [[11.7, 10.19, 11.82], [6.76, 8.54, 10.13], [8.67, 0.15, 12.81], [13.8, 5.56, 7.57], [13.93, 11.02, 9.11], [6.95, 8.02, 2.18], [10.57, 9.31, 1.46], [7.92, 7.53, 13.27], [0.13, 8.59, 12.37], [13.13, 9.17, 7.6], [3.63, 7.5, 10.97], [11.29, 2.57, 0.86], [11.68, 4.5, 10.36], [6.42, 13.64, 7.63], [5.85, 1.15, 14.38], [1.61, 10.19, 5.39], [4.16, 11.19, 2.23]], "Sb": [[7.89, 11.82, 11.04], [1.78, 5.41, 2.61], [3.22, 3.54, 11.55], [1.33, 13.4, 6.75], [9.32, 3.01, 3.95], [8.25, 13.7, 4.66], [4.52, 14.38, 11.0], [10.43, 5.95, 1.58], [7.61, 6.12, 6.28], [7.76, 10.2, 6.75], [2.23, 2.31, 4.96], [3.59, 5.87, 6.27], [12.73, 12.66, 4.2]], "Se": [[12.35, 7.78, 1.96], [12.6, 13.59, 13.99], [0.6, 6.96, 4.41], [5.32, 0.84, 3.41], [8.31, 14.29, 10.43], [6.6, 11.43, 2.21], [11.63, 11.51, 9.82], [5.95, 12.26, 12.83], [8.62, 5.87, 11.7], [5.68, 12.75, 5.53], [12.34, 0.25, 11.99], [9.2, 8.22, 3.13], [6.71, 3.14, 13.18], [2.76, 5.57, 9.88], [10.68, 0.59, 4.64], [11.68, 3.84, 3.0], [1.62, 12.73, 0.25], [10.24, 7.83, 13.97], [3.48, 0.19, 7.54], [11.35, 14.25, 2.55], [7.01, 1.61, 4.93], [10.6, 1.7, 12.58], [7.18, 9.86, 0.6], [1.87, 9.22, 10.79], [12.76, 8.18, 10.91], [13.59, 13.09, 7.95], [3.7, 0.89, 13.31], [0.06, 14.35, 0.65], [2.15, 10.91, 7.58], [6.01, 11.67, 8.96], [5.68, 4.57, 7.09], [11.75, 2.55, 7.2], [0.12, 1.0, 5.71], [13.2, 5.94, 5.23], [0.43, 7.64, 8.04], [5.04, 2.46, 1.73], [3.74, 4.87, 13.76], [0.84, 10.81, 1.64], [13.81, 10.8, 12.84], [13.67, 9.92, 5.38], [7.76, 5.15, 3.8], [5.78, 2.93, 11.05], [14.47, 3.55, 12.55], [8.93, 2.27, 1.39], [13.14, 11.31, 1.96], [8.67, 8.7, 8.66], [9.51, 12.58, 13.37], [8.83, 13.47, 7.16], [2.03, 6.47, 13.52], [14.44, 5.39, 13.99], [1.6, 12.42, 4.38], [10.33, 9.92, 6.02], [2.67, 12.56, 11.03], [14.1, 4.36, 10.34], [6.28, 8.22, 5.57], [10.95, 2.36, 9.39], [3.77, 8.85, 2.54], [11.5, 5.98, 8.47], [4.09, 10.95, 12.08], [4.67, 8.35, 8.91], [3.64, 9.9, 0.29], [10.2, 4.05, 6.31], [1.94, 3.97, 6.94], [4.05, 5.05, 3.82], [6.7, 6.15, 10.33], [10.36, 11.39, 4.16], [7.12, 6.2, 0.56], [2.71, 1.25, 9.52], [11.33, 4.59, 14.05], [0.66, 3.16, 3.07]]}}, "density": {"method": "The volume that VASP's r²SCAN+rVV10 gave after the learned potential's quench.", "known_error": "It was about 4% under the measured density in 32 chalcogenide glasses and films.", "g_per_cm3": 4.55}, "thermal_conductivity": {"method": "Calculated by the harmonic theory of Allen and Feldman, in r²SCAN+rVV10 without spin, by our plane-wave PAW DFT code. That relaxed the cell's atoms again at its volume, to 0.003 eV/Å, and found its force constants by perturbation theory, at 300 eV and Γ. They were interpolated to 4×4×4 wavevectors. The long-ranged forces of the Born charges are left out in this cell, where the filled and empty levels at that k-point, which may be a defect's, lie within 0.5 eV, and the levels there are smeared by 0.05 eV. A mode's diffusivity sums its couplings to the others by the heat flux, and we gave that sum's delta function a Gaussian's standard deviation of 0.36 meV, which is four spacings of the lower half of the modes. The modes have Bose–Einstein statistics, and the structure is frozen at every temperature. Anharmonicity, the long free paths of sound waves, any electrons' heat and a film's interfaces are left out.", "known_error": "It usually reads low, and it failed its check on changes. For about 35 chalcogenide glasses and films at room temperature, it gave a median of about 0.75 of the measured value, and 0.6 to 1.15 for eight in ten. Most bulk selenides read about 0.7, as did Ge₂Sb₂Te₅, the best-measured film, while one laboratory's films and two Te-rich glasses mostly read high. It followed the changes among bulk Ge–Ga–Se glasses, but among like tellurides it did worse than assuming none. Other temperatures are unchecked, and many such glasses soften or crystallise below 600 K.", "at_300_k_w_per_m_k": 0.128, "along_x_y_and_z_at_300_k_w_per_m_k": [0.116, 0.135, 0.132], "by_temperature_w_per_m_k": {"100 K": 0.118, "150 K": 0.123, "200 K": 0.126, "250 K": 0.127, "300 K": 0.128, "400 K": 0.129, "500 K": 0.129, "600 K": 0.129}}, "run_times": ["r²SCAN+rVV10 relaxation, perturbation theory and Allen–Feldman sums in our DFT code (100 atoms): 1,364 s on 16 vCPUs (AMD EPYC)."]}